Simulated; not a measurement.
{"formula": "SrLaMnO4", "space_group": "Cmcm", "property": "magnetic moments under pressure", "method": {"name": "r²SCAN+U (U = 1.7 eV on Mn), from cells of slightly less and more volume with the shape and atoms relaxed, at 0 K", "program": "dft", "known_error": "In our tests of r²SCAN on three strongly magnetic metals, the net moment's fall with pressure was within 12% of the measured one in two of them, but three times too small in YFe₂, and in 29 crystals whose d ln m/d ln V was 1 or more, another meta-GGA found no magnetic order in half, and typically differed by a factor of two in the rest."}, "notes": ["The remaining notes are on the crystal's structure and ground state.", "r²SCAN+U can choose the wrong magnetic order, or give one to a crystal that really has none."], "caution": "The crystal's structure or ground state is in some doubt; see the notes after the results.", "values": {"log_moment_slope_with_log_volume": 0.22, "hydrostatic_bulk_modulus_GPa": 146}, "structure": {"cell": {"a": 5.419, "b": 12.848, "c": 5.433}, "sites": [["Sr", "4c", 0, 0.1055, 0.25], ["La", "4c", 0, 0.3909, 0.25], ["Mn", "4c", 0, 0.7534, 0.25], ["O", "4c", 0, 0.5732, 0.25], ["O", "4c", 0, 0.9154, 0.25], ["O", "8d", 0.25, 0.25, 0]], "relaxed_in": "r²SCAN+U (U = 1.7 eV on Mn)", "starting_structure": "a calculated one from the Alexandria database"}, "ground_state": {"method": "r²SCAN+U", "program": "dft", "energy_above_hull_meV_per_atom": 9, "magnetic_order": "ferromagnetic", "kind_of_order_is_decided_in_this_method": false}, "notes_on_the_results": {"notes": ["With 2% less and more volume (steps of 0.02 in ln V), and the shape and atoms relaxed, in the same magnetic order, the pressure changes by +3.06 and −2.78 GPa, which is a bulk modulus of 146 GPa. Each 1% of volume changes a by 0.35%, b by 0.31% and c by 0.34%.", "The integral of the spin density's size, which is 0.60 μB per atom, changes by −0.41% when squeezed and by +0.46% when stretched, so d ln m/d ln V is 0.22. The net moment doesn't change.", "The remaining notes are on the crystal's structure and ground state.", "The crystal lies 9 meV per atom above another structure of this formula, one from our own calculations in space group Cmmm.", "The magnetic order is undecided, since the lowest states are too close to rank with confidence.", "The crystal comes out as a metal with its U, which suits insulators: a U favours moments, and an order of charges or orbitals that would open a gap can be missed."]}, "run_times": {"this_property": ["r²SCAN+U relaxation in a fixed cell, 6 runs (14 atoms, 480 k-points, spin-polarised): from 25 s (2 steps) to 46 s (4 steps) on 16 vCPUs (AMD EPYC), summing to 3.6 min."]}}